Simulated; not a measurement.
{"formula": "C5H7Cl2N5O", "space_group": "Pnma", "property": "spin–orbit splittings at the band edges", "method": {"name": "r²SCAN with spin–orbit coupling", "program": "dft", "known_error": "In our tests on 11 semiconductors with no atom heavier than tellurium, r²SCAN's split-off energies were typically 5% under the measured ones (in Carrier and Wei, arXiv:cond-mat/0403409), while its gaps are usually too narrow, and its spin splittings have had only one test against measurement (Sakano et al., arXiv:1205.3005)."}, "notes": ["The bands, and so the gap, were made self-consistent with spin–orbit coupling, with no atom moved.", "The crystal has an inversion, which with time reversal keeps every level twofold, so no band's spins are split.", "Coordinates of k are in the reciprocal axes of the conventional cell.", "The remaining notes are on the crystal's structure and ground state.", "In a crystal of molecules, the gap in r²SCAN+rVV10 was typically 35 to 45% narrower than by G₀W₀ in our tests."], "values": {"r²SCAN_gap_without_the_coupling_eV": 3.58, "r²SCAN_gap_with_the_coupling_eV": 3.58, "valence_top_at": "near k = (0, 0, 0.33)", "conduction_bottom_at": "near k = (0, 0.33, 0)", "valence_spin_splitting_meV": 0, "valence_spin_splitting_coefficient_α_eV_Å": 0, "conduction_spin_splitting_meV": 0, "conduction_spin_splitting_coefficient_α_eV_Å": 0}, "structure": {"cell": {"a": 13.596, "b": 6.391, "c": 9.8}, "sites": [["C", "4c", 0.0568, 0.25, 0.1903], ["C", "4c", 0.0942, 0.25, 0.408], ["C", "4c", 0.1798, 0.25, 0.3342], ["C", "4c", 0.1806, 0.25, 0.6127], ["C", "4c", 0.2736, 0.25, 0.3982], ["H", "4c", 0.0136, 0.25, 0.098], ["H", "4c", 0.0291, 0.25, 0.6042], ["H", "4c", 0.1183, 0.25, 0.7988], ["H", "4c", 0.205, 0.25, 0.1193], ["H", "4c", 0.2482, 0.25, 0.8], ["H", "4c", 0.3313, 0.25, 0.5929], ["H", "4c", 0.4445, 0.25, 0.1597], ["O", "4c", 0.3542, 0.25, 0.3439], ["N", "4c", 0.0185, 0.25, 0.3174], ["N", "4c", 0.0925, 0.25, 0.5467], ["N", "4c", 0.1537, 0.25, 0.1988], ["N", "4c", 0.1836, 0.25, 0.7464], ["N", "4c", 0.2646, 0.25, 0.5401], ["Cl", "4c", 0.3284, 0.25, -0.0002], ["Cl", "4c", 0.4657, 0.25, 0.677]], "relaxed_in": "r²SCAN+rVV10", "starting_structure": "a measured one from the Crystallography Open Database"}, "ground_state": {"method": "r²SCAN+rVV10", "program": "dft", "energy_above_hull_meV_per_atom": 97, "magnetic_order": "none"}, "notes_on_the_results": {"notes": ["Without the coupling, neither edge is a threefold level that lies clear of the other bands, so no split-off energy is given."]}, "run_times": {"this_property": ["r²SCAN single point, 2 runs (80 atoms): 9 s (48 k-points) and 15 s (12 k-points) on 16 vCPUs.", "r²SCAN single point with band energies, 2 runs (80 atoms, 12 k-points): 15 s (bands at 41 k-points) and 32 s (bands at 22 k-points) on 16 vCPUs.", "r²SCAN+SOC single point with band energies (80 atoms, 12 k-points, with a search for the band edges over many further k-points): 52 s on 16 vCPUs (Intel Xeon).", "Together these used 33 vCPU-minutes."]}}